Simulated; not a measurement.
{"formula": "Al2(CN2)3", "space_group": "R-3c", "property": "point defect", "of": {"defect": "Be on Al's site"}, "method": {"name": "DD-RSH-CAM supercell at one k-point, with the atoms held where r²SCAN left them after a search in PBEsol, and corrected for its size", "program": "VASP 6.6.1, with our DFT code for the band gap and the permittivities, and pydefect 0.10.1 for the correction", "known_error": "Four deep acceptors' levels were 0.4 to 1.2 eV deeper than measured."}, "notes": ["Charges from +1 to −1 were calculated, in a supercell of 88 atoms whose images lie 10.9 Å apart. There, at one mean-value k-point, away from Γ, VASP relaxed twelve defect structures with PBEsol, and then, with r²SCAN, the best at each charge that the defect held. A relaxation stops, often at its first step in the second functional, once it is predicted to gain under 4 meV more in the first or 8 meV in the second, and that gain is counted. One that runs out of steps may have up to 50 meV left. The size correction (after Kumagai and Oba) uses a static permittivity of 5.9 to 14.1 by axis.", "Only the nearest neighbours are listed, so longer bonds may be left out.", "The remaining notes are on the crystal's structure and ground state.", "The gap in r²SCAN is typically 20 to 30% too narrow, by our tests."], "values": {"host_band_gap_eV": 5.56, "stable_charges": [0, -1], "further_charges_may_be_stable": true, "transition_levels": [{"charges": "0/-1", "above_valence_band_eV": 1.65, "below_conduction_band_eV": 3.9}]}, "structure": {"cell": {"a": 5.429, "c": 27.472}, "sites": [["Al", "12c", 0, 0, 0.1652], ["C", "18e", 0.3137, 0, 0.25], ["N", "36f", 0.001, 0.3874, 0.54]], "relaxed_in": "r²SCAN", "starting_structure": "a calculated one from the Alexandria database"}, "ground_state": {"method": "r²SCAN", "program": "our DFT code", "energy_above_hull_meV_per_atom": 70, "magnetic_order": "none"}, "notes_on_the_results": {"notes": ["VASP then ran DD-RSH-CAM on three of the defect's structures and on the perfect cell, with the atoms held. Those are the states that were stable in r²SCAN or might become so, and the hybrid hasn't tested any other charge. The valence-band top is the perfect cell's highest level, moved by r²SCAN's step from its k-point to the true top, and the gap of 5.6 eV is DD-RSH-CAM's by our DFT code. DD-RSH-CAM's share of exact exchange falls from 100% at short range to 28% at long range, which is the inverse of the crystal's electronic permittivity, and is half way between at 0.3 Å.", "As the Fermi level rises through the gap, the defect's charge goes from 0 to −1. (0/−1) lies 1.65 eV above the valence-band top and 3.90 eV below the conduction-band bottom. No positive state was found to be stable in the gap (but no starting structure put a second hole into the first one's distortion).", "Counting from the valence-band top, the study from r²SCAN's energies, in HSE06's gap of 4.2 eV, has (0/−1) at 1.43 eV. That puts (0/−1) 2.74 eV below HSE06's conduction-band bottom. That study's energy at a charge of 0 isn't plain r²SCAN's, whose self-interaction tends to spread a carrier. The trapped hole's energy is taken from its orbital, as calculated in the same structure without that carrier.", "At a charge of −1, it has 4 N at 1.74 to 2.08 Å, where Al had 6 N at 1.98 to 2.04 Å (of which 2 N are now 2.42 to 2.64 Å away), and lies 0.4 Å off the site. At a charge of 0, with one unpaired electron and 66% of the atoms' spin on two N, it has 4 N at 1.71 to 1.89 Å, where Al had 6 N at 1.98 to 2.04 Å (of which 2 N are now 2.64 to 2.89 Å away), and lies 0.5 Å off the site.", "With self-interaction taken out, the study in r²SCAN traps a hole 1.43 eV from the valence-band top, at a charge of 0. Methods can differ by half an eV or more on such a carrier, even on one structure."]}, "run_times": {"this_property": ["Our DFT code, r²SCAN DFPT permittivity and Born charges with their ground state (22 atoms, 49 k-points, further k-points of its own for the field's response): 12 s on 16 vCPUs (AMD EPYC).", "Our DFT code, RPA@r²SCAN dielectric matrix at one q-point with its ground state (22 atoms, 4 k-points, 975 empty bands, 150 eV screening cutoff): 33 s on 16 vCPUs (AMD EPYC).", "Our DFT code, DD-RSH-CAM single point (22 atoms, 25 k-points): 13 s on 16 vCPUs (AMD EPYC).", "Our DFT code, DD-RSH-CAM's screened stand-in single point with band energies (22 atoms, 25 k-points, bands at 2 k-points): 43 s on 16 vCPUs (AMD EPYC).", "Our DFT code, r²SCAN single point (22 atoms, 49 k-points): 4 s on 4 vCPUs (AMD EPYC 9R45).", "Our DFT code, HSE06 single point with band energies (22 atoms, 25 k-points, bands at 2 k-points): 28 s on 16 vCPUs (AMD EPYC).", "Our DFT code, r²SCAN single point with band energies (22 atoms, 108 k-points, bands at 4 k-points): 8 s on 4 vCPUs (AMD EPYC).", "Our DFT code, r²SCAN DFPT Γ-point phonons, permittivity and Born charges with their ground state (22 atoms, 49 k-points, further k-points of its own for the field's response): 25 s on 16 vCPUs (AMD EPYC).", "pydefect, finite-size charge corrections, 25 runs: 2 to 3 s each on 4 vCPUs (AMD EPYC), summing to 61 s.", "Its runs, timed or not, include those on the perfect crystal, and the semilocal search for the defect's structures."]}}